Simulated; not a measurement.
{"formula": "RuTaO4", "space_group": "I4_1md", "property": "magnetic ground state among collinear orders", "method": {"name": "r²SCAN", "program": "dft", "known_error": "On oxides and halides that come out as metals without a U in our tests, it told rightly whether a magnet has a net moment or is an antiferromagnet in 25 of 44, and gave moments to 32 of 38 that have no magnetic order. Its competing phases and elements may have used one too. Put on one zero, their energies agreed within 0.13 meV per atom in nine of ten, but about one magnetic run in fifty ended in another state."}, "notes": ["The moments are spins alone, and a site's is that within a sphere whose radius is about 0.4 of its atom's shortest bond. That holds only a third to three quarters of a 4d or 5d ion's spin.", "A label such as O2 counts that element's sites, in the structure's order.", "The values with spin–orbit coupling rest on a further run, with no atom moved and the spins started along c. All the others leave it out.", "Without a U, r²SCAN can turn an insulating oxide or halide with moments into a metal.", "The magnetic orders were compared without spin–orbit coupling, which is strong on Ru, and can change which is lowest.", "r²SCAN can give a metal moments that are too large, or that the real one lacks, and can choose the wrong order."], "caution": "Some of these results are doubtful; see the notes after them.", "structure": {"cell": {"a": 6.762, "c": 5.887}, "sites": [["Ru", "4a", 0, 0, 0], ["Ta", "4a", 0, 0, 0.4779], ["O", "8b", 0, 0.2011, 0.7364], ["O", "8b", 0, 0.2097, 0.2547]], "relaxed_in": "r²SCAN", "starting_structure": "a calculated one from the Alexandria database"}, "values": {"magnetic_order": "ferromagnetic", "kind_of_order_is_decided_in_this_method": false, "net_moment_μB_per_formula_unit": 1.0, "magnetisation_T": 0.17, "site_moments_μB": {"Ru": 0.59, "O2": 0.06}, "spin_polarisation_at_fermi_level_percent": -100, "whole_band_gap_of_the_insulating_spin_eV": 1.83, "with_spin_orbit": {"sizes_of_spin_moments_μB": {"Ru": 0.59}, "net_spin_moment_μB_per_formula_unit": 1.0}, "without_it_on_the_same_k_points": {"sizes_of_spin_moments_μB": {"Ru": 0.59}, "net_spin_moment_μB_per_formula_unit": 1.0}, "list_of_orders": [{"order": "parallel spins", "energy_meV_per_magnetic_atom": 0}, {"order": "spins opposed in 1/4 of the Ru–Ru pairs at 3.69 Å and half at 6.76 Å", "energy_meV_per_magnetic_atom": 2.1}, {"order": "spins opposed in 1/4 of the Ru–Ru pairs at 3.69 Å and none at 6.76 Å", "energy_meV_per_magnetic_atom": 3.8}, {"order": "spins opposed in half of the Ru–Ru pairs at 3.69 Å and all at 6.76 Å", "energy_meV_per_magnetic_atom": 6.2}, {"order": "spins opposed in all of the Ru–Ru pairs at 3.69 Å and none at 6.76 Å", "energy_meV_per_magnetic_atom": 13.6}]}, "ground_state": {"method": "r²SCAN", "program": "dft", "energy_above_hull_meV_per_atom": 33}, "notes_on_the_results": {"notes": ["By their coarse meshes of k-points, the list's energies can be several meV off.", "The polarisation is averaged over about 0.1 eV, and is negative since it favours the minority spin.", "The magnetic order is undecided, since the lowest states are too close to rank with confidence. One of them has opposed spins and no net moment, and the values are for another.", "This is the lowest state found from 13 collinear starts. The list's distances and energies, per Ru, are from rougher runs with fewer k-points, on the structure relaxed from parallel spins. With the two compared states relaxed and with the full k-points, the best other state lies 1.5 meV per Ru higher. The gap depends on the order: in r²SCAN and on the same k-points, another state, with opposed spins and no net moment, has a gap of 0.33 eV. The list leaves out further states, from +6.4 up.", "It is a half-metal, with its gap in the majority spin."]}}